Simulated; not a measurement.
{"step": "CH3C(O)O* + O* → CH2C(O)O* + OH*", "face": "Mo(321)", "about": "Part of a network of reactions for the thermal atomic layer deposition of Mo on itself. The slab was cut from the crystal at rev-vdW-DF2's lattice (a = 3.149 Å), and is 8.2 Å thick, with its lowest 45% of atoms held. It has narrow (110) terraces, between close-packed steps. In rev-vdW-DF2's tests of this slab with Cl, CO and an adatom, a finer k-mesh than the energies' moved an energy of adsorption by up to 0.02 eV (0.9%), a wider cell (where the site was the same) by 0.010 eV (0.5%), and more held layers by 0.007 eV (0.4%), where the percentages are of those energies' mean size.", "method": "Plane-wave PAW DFT in our DFT code. rev-vdW-DF2 made the structures and vibrations, from starts that learned potentials proposed, and r²SCAN+rVV10, optB88-vdW and RPBE are single points on those structures. optB88-vdW is close kin to rev-vdW-DF2, so their agreement shows little, and RPBE has no dispersion, so it binds large fragments too weakly. A star marks what is adsorbed. Each fragment is alone in its cell on a clean face, where a film that grows is crowded and rough. Energies are electronic, with no zero-point energy unless they say so. The slab is Mo66, with its lowest 30 atoms held, in a cell of 1.11 nm² by 25 Å, with a dipole correction. Its k-mesh is 2×2 shifted for structures and 3×3 for energies, which are extrapolated from a Gaussian smearing of 0.2 eV. Each energy had a search for lower electronic states. rev-vdW-DF2's also tested for a magnet, and the other methods have spin only where it found one. Wavenumbers are with the slab held still, so by the reduced mass the stretch of a bond to one of its atoms is too low, by up to about half where that atom is much the lighter. Reactants and products are each at their lowest found, and apart, from runs that aren't among those timed here. Atoms count as bonded within 1.22 times the sum of their covalent radii plus 0.1 Å, and hollows of different stacking aren't told apart.", "search": "The learned potential PET-MAD began 18 scans and 40 guesses with the bonds half made, and refined the lowest, which it also tried at 24 other places. Another learned potential climbed from 32 copies of the lowest tops. DFT tried 3 of the lowest paths, and a lower one may exist. Moves between sites and conformers are taken to be faster than the step. One calculator jumped between all these structures, which is the likely cause of any warning on its trajectory's energy.", "known_errors": ["Against 15 barriers of small molecules on Ru, Rh, Ir and NiAl, derived from measurements (three are those of functionals that match molecular beams, one of them RPBE), the mean absolute error was 0.41 eV (46% of the mean size) in rev-vdW-DF2, 0.50 (55%) in r²SCAN+rVV10, 0.35 (39%) in optB88-vdW and 0.16 (18%) in RPBE. On average rev-vdW-DF2 put the 7 from the gas 0.56 eV (77%) too low, the 5 splittings on the surface 0.29 eV (31%) too low and the 3 recombinations 0.28 eV (22%) too high. In rev-vdW-DF2, 29 differences between them of over 0.2 eV (0.87 on average) were 58% off, and 86% had the right sign. So rev-vdW-DF2 missed our pass mark (0.2 eV and 25%, with differences under 50% off and 85% right in sign). RPBE met it. Trends between faces are barely tested. No measured case had a halogen, a precursor or a large ligand, or was on Mo or a silicide.", "A random 162 steps were searched again on PET-MAD alone, about three times as hard and from another seed. In rev-vdW-DF2 its top was over 0.1 eV lower (about 14% of a typical barrier) in 24, and that much higher in 11. Only 10 of the lower ones were converged saddles that lead to the products, and those were at most 0.5 eV lower.", "As a test of the program alone, VASP made r²SCAN+rVV10 single points on the same structures for 1099 steps of smaller fragments without spin. Its barriers differed from our DFT code's by a mean 0.004 eV (0.6% of their mean size), and by at most 0.03."], "outcome": "The top is a saddle that was converged on DFT's forces, with a negative curvature along its mode. DFT relaxations from its two sides gave the structures before and after it. Those could stop at 0.05 eV/Å, so either may be a shelf and no true minimum.", "top_above_the_reactants_eV": {"rev-vdW-DF2": 1.22, "r²SCAN+rVV10": 1.23, "optB88-vdW": 1.27, "RPBE": 1.78, "range": "0.56 eV, 41% of their mean size (0.05 eV without RPBE)"}, "reaction_energy_eV": {"rev-vdW-DF2": 0.47, "r²SCAN+rVV10": 0.4, "optB88-vdW": 0.63, "RPBE": 0.97, "range": "0.57 eV, 92% of their mean size (0.23 eV without RPBE)", "signs": "agree"}, "rates": {"about": "By transition-state theory, at kT/h over the highest in free energy of the top and the two sides, with no tunnelling, diffusion or count of equivalent paths. Where two fragments meet, a constant is per site, and is to be multiplied by both coverages. The adsorbate's atoms vibrate harmonically on a rigid slab, with imaginary modes and those under 50 cm⁻¹ raised to that, which understates the entropy of what is loosely bound.", "°C": [200, 300, 400], "forward": {"rev-vdW-DF2_zero_point_change_to_the_top_eV": -0.14, "rev-vdW-DF2_prefactor_over_the_top_at_300_°C_per_s": "2.1e+11", "log10_rate_constant_per_s": {"rev-vdW-DF2": [-0.2, 1.8, 3.2], "r²SCAN+rVV10": [-0.3, 1.7, 3.2], "optB88-vdW": [-0.6, 1.5, 2.9], "RPBE": [-6.1, -3.1, -0.9], "range": [5.9, 4.9, 4.1], "range_without_RPBE": [0.4, 0.3, 0.3]}}, "backward": {"rev-vdW-DF2_zero_point_change_to_the_top_eV": -0.05, "rev-vdW-DF2_prefactor_over_the_top_at_300_°C_per_s": "6.1e+12", "log10_rate_constant_per_s": {"rev-vdW-DF2": [5.3, 6.6, 7.5], "r²SCAN+rVV10": [4.5, 5.9, 7.0], "optB88-vdW": [6.6, 7.7, 8.4], "RPBE": [4.7, 6.1, 7.1], "range": [2.1, 1.8, 1.4], "range_without_RPBE": [2.1, 1.8, 1.4]}}}, "in_rev-vdW-DF2": {"apart": {"CH3C(O)O*": "O to 1 Mo (×2)", "O*": "O to 3 Mo", "CH2C(O)O*": "C to 3 Mo; H to 1 Mo; C to 2 Mo; O to 1 Mo (×2)", "OH*": "O to 2 Mo"}, "along_the_path": {"before": {"eV_against_the_top_on_the_structures_mesh": -0.82, "parting_C1–H2_Å": 1.1, "forming_H2–O8_Å": 2.81, "bonded": "O to 2 Mo (×3)"}, "top": {"eV_against_the_top_on_the_structures_mesh": 0.0, "parting_C1–H2_Å": 1.46, "forming_H2–O8_Å": 1.2, "bonded": "O to 2 Mo (×3)"}, "after": {"eV_against_the_top_on_the_structures_mesh": -0.33, "parting_C1–H2_Å": 2.63, "forming_H2–O8_Å": 0.98, "bonded": "O to 2 Mo (×2); O to 3 Mo"}}, "at_the_top": {"bonds_to_the_slab_Å": {"O6–Mo(s)": [2.15, 2.3], "O7–Mo(s)": [2.18, 2.26], "O8–Mo(s)": [1.99, 2.05]}, "own_bonds_Å": {"C1–H3": 1.09, "C1–H4": 1.09, "C1–C5": 1.4, "C5–O6": 1.33, "C5–O7": 1.34, "H2–O8": 1.2}, "bader_charge_e": -1.86, "bader_charges_e": {"C1": -0.13, "H2": 0.44, "H3": 0.06, "H4": 0.04, "C5": 1.19, "O6": -1.17, "O7": -1.2, "O8": -1.1}, "work_function_eV": {"clean": 4.45, "with_it": 4.35}, "d_band_centre_of_the_bonded_atoms_when_clean_eV": -0.18, "largest_move_of_a_slab_atom_Å": 0.14, "wavenumbers_cm-1": "1260i 114 152 199 235 250 294 331 413 507 615 617 636 668 884 918 973 1176 1195 1317 1362 1507 3038 3132", "structure_Å": "C1 0.00 0.00 2.61; H2 -1.36 -0.11 2.09; H3 -0.20 -0.49 3.56; H4 0.35 1.03 2.63; C5 0.51 -0.82 1.59; O6 0.16 -2.09 1.53; O7 1.19 -0.33 0.54; O8 -2.33 -0.56 1.54; Mo(s) -1.64 -1.87 0.12; Mo(s) 0.49 -3.62 0.05; Mo(s) 0.42 -1.02 -1.47; Mo(s) 1.37 1.48 -0.66; Mo(s) -3.57 0.11 0.12"}}, "run_times": ["a search for a fragment's poses with the learned potential PET-MAD (73 atoms): 551 s on 16 vCPUs (AMD EPYC).", "a search for a step's saddles with the learned potential PET-MAD (74 atoms): 692 s on 16 vCPUs (AMD EPYC).", "rev-vdW-DF2 search for a saddle and its ends in our DFT code, with the learned potential PET-MAD choosing the steps (74 atoms): 1,094 s on 16 vCPUs (Intel Xeon).", "rev-vdW-DF2 relaxation of a slab in our DFT code (66 atoms): 29 s on 16 vCPUs (AMD EPYC).", "rev-vdW-DF2 single point on a slab in our DFT code, with a search for lower electronic states, 3 runs (66 to 74 atoms): 16 to 728 s each on 16 vCPUs (AMD EPYC, Intel Xeon).", "r²SCAN+rVV10 single point on a slab in our DFT code, with a search for lower electronic states, 2 runs (66 to 74 atoms): 117 to 520 s each on 16 vCPUs (AMD EPYC, Intel Xeon).", "optB88-vdW single point on a slab in our DFT code, with a search for lower electronic states, 2 runs (66 to 74 atoms): 36 to 187 s each on 16 vCPUs (AMD EPYC, Intel Xeon).", "RPBE single point on a slab in our DFT code, with a search for lower electronic states, 2 runs (66 to 74 atoms): 34 to 57 s each on 16 vCPUs (AMD EPYC, Intel Xeon).", "searches for saddles and their ends with a learned potential, and not DFT (74 atoms): 23 s on one shared H100.", "rev-vdW-DF2 force constants of an adsorbate by finite differences in our DFT code, 2 runs (74 atoms): 872 to 898 s each on 16 vCPUs (AMD EPYC, Intel Xeon)."]}